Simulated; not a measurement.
{"formula": "CaCuN", "space_group": "P4_2/mmc", "property": "point defect", "of": {"defect": "Si on N's site"}, "method": {"name": "r²SCAN supercell at one k-point, searched from several starting structures in PBEsol, corrected for its size, and set against HSE06's band edges", "program": "VASP 6.6.1, with our DFT code for the band edges and the permittivity, and pydefect 0.10.1 for the correction", "known_error": "Twenty-four acceptors' levels were 0.26 eV from measured ones on average, and mostly too deep; formation energies were 0.5 eV off for Schottky and Frenkel pairs, nearly all in halides, and a like calculation of neutral oxygen vacancies was 0.8 eV off."}, "notes": ["Charges from +3 to −1 were calculated, in a supercell of 48 atoms whose images lie 10.0 Å apart. There, at one mean-value k-point, away from Γ, VASP relaxed 15 defect structures with PBEsol, and then, with r²SCAN, the best at each charge that the defect held. A relaxation stops, often at its first step in the second functional, once it is predicted to gain under 4 meV more in the first or 8 meV in the second, and that gain is counted. One that runs out of steps may have up to 50 meV left. The size correction (after Kumagai and Oba) uses a static permittivity of 12.2 to 17.6 by axis, from our DFT code's perturbation theory with r²SCAN. That functional gives this crystal a direct gap of only 0.51 eV, so the permittivity is a rough one, from a coarse k-mesh that avoids the points of high symmetry.", "Only the nearest neighbours are listed, so longer bonds may be left out."], "caution": "Some of these results are doubtful; see the notes after them.", "values": {"host_band_gap_eV": 1.38, "stable_charges": [0, -1], "further_charges_may_be_stable": true, "transition_levels": [{"charges": "0/-1", "above_valence_band_eV": 1.09, "below_conduction_band_eV": 0.3}], "formation_energy_with_fermi_level_at_valence_band_top_eV": {"0": 6.04, "-1": 7.12}, "formation_energy_with_fermi_level_in_mid_gap_eV": 6.04, "growth_for_these_energies": {"favours_the_defect": "most", "chemical_potentials_from_elements_at_0_K_eV": {"Si": -3.46, "N": -1.03}, "in_equilibrium_with": ["elemental Cu", "solid Ca₇SiN₆ from the Materials Project"]}, "unpaired_electrons": {"0": 1, "-1": 0}, "capture_of_a_carrier": {"charge_before": -1, "captures": "hole", "zero_phonon_line_eV": 1.09, "relaxation_energy_eV": 0.15, "mean_phonon_energy_meV": null, "huang_rhys_factor": null, "classical_barrier_to_nonradiative_capture_eV": null, "emission_peak_if_radiative_eV": 0.94, "emission_width_at_300_K_eV": 0.21}}, "structure": {"cell": {"a": 3.667, "c": 6.755}, "sites": [["Ca", "2e", 0, 0, 0.25], ["Cu", "2b", 0.5, 0.5, 0], ["N", "2c", 0, 0.5, 0]], "relaxed_in": "r²SCAN", "starting_structure": "a calculated one from the Alexandria database"}, "ground_state": {"method": "r²SCAN", "program": "our DFT code", "energy_above_hull_meV_per_atom": 0, "magnetic_order": "none"}, "notes_on_the_results": {"notes": ["Aligned by the mean electrostatic potential, HSE06's valence-band top lies 0.73 eV below r²SCAN's, and its conduction-band bottom 0.15 eV above r²SCAN's, whose gap is 0.50 eV with the supercell's settings. Unless it is said below, a deep level stays put while those edges move, so its depth changes by that edge's shift.", "It isn't clear whether one of its orbitals shifts with a band edge from r²SCAN to HSE06, which leaves its donor level (between 0.76 and 1.38 eV below the conduction-band bottom) unsettled.", "At a charge of −1, it has 2 Cu at 2.11 Å and 4 Ca at 2.70 to 2.85 Å, where N had 2 Cu at 1.83 Å and 4 Ca at 2.49 Å, and lies 0.3 Å off the site. At a charge of 0, with one unpaired electron and 44% of the atoms' spin on one Si and two Cu, it has 2 Cu at 2.10 Å and 4 Ca at 2.70 to 2.84 Å, where N had 2 Cu at 1.83 Å and 4 Ca at 2.49 Å, and lies 0.3 Å off the site.", "At a charge of −1 the defect can capture a hole from the valence-band top, which frees 1.09 eV. The atoms then move, by 1.1 amu^½ Å in mass-weighted distance, and give 0.15 eV to phonons, so the emission peaks at 0.94 eV. Of that relaxation, 0.08 eV is the correction for the cell's size, mostly for the ions' polarisation beyond it. The motion and its forces are only those within the cell. They relax too little within the cell for the phonons' energy to be told from noise, but by a classical estimate the band is 0.21 eV wide at half its height at 300 K. As it came, that energy is 43 meV, for a Huang–Rhys factor of 3.4, which is only for information. The two states' parabolas cross 1.5 eV up, which is the classical barrier to capture without light. Any error in HSE06's gap passes into these energies. With so little relaxation the barrier can't be told from noise either. In our tests in GaN, this method's emission peaks were 0.15 to 0.9 eV too low.", "These numbers aren't settled, and are only for information. With the Fermi level at the valence-band top, the formation energy came out at 8.10 eV at a charge of +3, 6.63 eV at +2 and 6.14 eV at +1.", "N₂ is taken as no richer than at 1000 K and 1 bar, and all else is at 0 K. The supercell's shape and volume were held, and the strain around this Si reaches its images, so the formation energies may be too high or too low.", "The remaining notes are on the crystal's structure and ground state.", "In r²SCAN, a gap as narrow as this crystal's is often half the real one, or less."]}, "run_times": {"this_property": ["Our DFT code, r²SCAN single point (6 atoms, 100 k-points): 5 s on 4 vCPUs (Intel Xeon).", "Our DFT code, HSE06 single point with band energies (6 atoms, 216 k-points, bands at 2 k-points): 54 s on 16 vCPUs (Intel Xeon).", "Our DFT code, r²SCAN single point with band energies (6 atoms, 216 k-points, bands at 4 k-points): 5 s on 4 vCPUs (Intel Xeon).", "Our DFT code, r²SCAN DFPT permittivity and Born charges with their ground state (6 atoms, 108 k-points): 2.1 min on 4 vCPUs (Intel Xeon).", "Our DFT code, r²SCAN DFPT Γ-point phonons with their ground state (6 atoms, 108 k-points): 4.4 min on 4 vCPUs (Intel Xeon).", "pydefect, finite-size charge corrections, 16 runs: 2 to 3 s each on 4 vCPUs (AMD EPYC), summing to 33 s.", "Its runs, timed or not, include those on the perfect crystal, and any on an element, but not those behind its hull of competing phases."]}}